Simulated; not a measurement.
{"formula": "CuBO2", "space_group": "I-42d", "property": "point defect", "of": {"defect": "Ge on B's site"}, "method": {"name": "HSE06 supercell at one k-point, with the atoms held where r²SCAN left them after a search in PBEsol, and corrected for its size", "program": "VASP 6.6.1, with our DFT code for the band gap and the permittivities, and pydefect 0.10.1 for the correction"}, "notes": ["Charges from +1 to −1 were calculated, in a supercell of 104 atoms whose images lie 9.7 Å apart. There, at one mean-value k-point, away from Γ, VASP relaxed ten defect structures with PBEsol, and then, with r²SCAN, the best at each charge that the defect held. A relaxation stops, often at its first step in the second functional, once it is predicted to gain under 4 meV more in the first or 8 meV in the second, and that gain is counted. One that runs out of steps may have up to 50 meV left. The size correction (after Kumagai and Oba) uses a static permittivity of 9.9 to 11.2 by axis.", "Only the nearest neighbours are listed, so longer bonds may be left out.", "The remaining notes are on the crystal's structure and ground state.", "r²SCAN binds monovalent Cu in oxides too weakly against divalent Cu and the metal, by about 0.1 eV for each Cu atom in our test against measurement. So it makes Cu₂O unstable against CuO and Cu, though the real one is stable.", "r²SCAN puts Cu's and Ag's filled d levels too high, so such a compound's gap is typically 0.8 to 1.5 eV too narrow, and can close."], "caution": "Some of these results are doubtful; see the notes after them.", "structure": {"cell": {"a": 4.326, "c": 6.856}, "sites": [["Cu", "4a", 0, 0, 0], ["B", "4b", 0, 0, 0.5], ["O", "8d", 0.3694, 0.25, 0.125]], "relaxed_in": "r²SCAN", "starting_structure": "a guess, made by putting other elements into a known structure and scaling its cell"}, "values": {"host_band_gap_eV": 2.9, "stable_charges": null, "transition_levels": [{"charges": "+1/-1", "above_valence_band_eV": null, "below_conduction_band_eV": null}]}, "ground_state": {"method": "r²SCAN", "program": "our DFT code", "energy_above_hull_meV_per_atom": 232, "magnetic_order": "none"}, "notes_on_the_results": {"notes": ["VASP then ran HSE06 on three of the defect's structures and on the perfect cell, with the atoms held. Those are the states that were stable in r²SCAN or might become so, and the hybrid hasn't tested any other charge. The valence-band top is the perfect cell's highest level, moved by r²SCAN's step from its k-point to the true top, and the gap of 2.9 eV is HSE06's by our DFT code.", "The study in r²SCAN has these doubts. At a charge of +1, but for the move of the valence-band top to HSE06's, holes are bound hardly more deeply than in the perfect crystal, if at all, and may lie on the host. So that charge isn't counted. Whether a charge more positive than −1 is stable isn't known, since that turns on an energy that this method can't give. The hybrid ran only on its structures, so a level beside a charge of +1 isn't settled here either.", "As the Fermi level rises through the gap, the defect's charge seems to go from +1 to −1. (+1/−1) isn't settled, and came out 1.81 eV above the valence-band top and 1.09 eV below the conduction-band bottom. It takes more than one electron at once (negative U), and there the charge 0 lies 0.40 eV higher.", "Counting from the valence-band top, the study from r²SCAN's energies, in the same gap, has (+1/−1) at 1.87 eV. Not all of that study's levels are settled.", "At a charge of +1, it has 4 O at 1.78 Å, where B had 4 O at 1.49 Å. At a charge of −1, it has 3 O at 1.83 to 1.86 Å and 1 Cu at 2.20 Å, where B had 4 O at 1.49 Å (of which 1 O is now 2.37 Å away), and lies 0.8 Å off the site.", "At a charge of 0, HSE06 leaves a force of 1.2 eV/Å, net of any in the perfect cell, on an atom of a localised state that misses being stable by 0.40 eV, so that state might gain up to some tenths of an eV by relaxing.", "HSE06 often makes so wide a gap too narrow, by a few tenths of an eV or, in the widest, by over 2 eV, so levels may lie further from one edge or both than is given, and one just inside the true gap may be missed."], "on_the_method": {"known_error": "Twenty donors' levels were 0.13 eV from measured ones on average, but the eight deeper than 0.1 eV were 0.3 off and the worst 1.2."}}, "run_times": {"this_property": ["Our DFT code, r²SCAN single point (8 atoms, 128 k-points): 5 s on 4 vCPUs (AMD EPYC).", "Our DFT code, HSE06 single point with band energies (8 atoms, 245 k-points, bands at 1 k-point): 13 min on 16 vCPUs (AMD EPYC).", "Our DFT code, r²SCAN single point with band energies (8 atoms, 7×7×7 k-mesh, bands at 4 k-points): 8 s on 4 vCPUs (AMD EPYC).", "Our DFT code, r²SCAN DFPT Γ-point phonons, permittivity and Born charges with their ground state (8 atoms, 7×7×7 k-mesh, further k-points of its own for the field's response): 22 s on 16 vCPUs (AMD EPYC).", "pydefect, finite-size charge corrections, 11 runs: 2 to 3 s each on 4 vCPUs, summing to 24 s.", "Its runs, timed or not, include those on the perfect crystal, and the semilocal search for the defect's structures."]}}